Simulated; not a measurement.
{"formula": "CaC2O4", "space_group": "Pmna", "property": "quasiparticle band gap", "method": {"name": "G₀W₀ from r²SCAN, without phonons or spin–orbit coupling", "program": "dft", "known_error": "In our tests on 11 crystals to which it gave over 7 eV, G₀W₀ from r²SCAN missed the measured band gap by 0.45 eV on average and by up to 0.9, and was too wide in all five oxides and too narrow in three of four fluorides."}, "notes": ["Excitons absorb light below this gap: by some tens of meV in a covalent semiconductor, by up to several tenths of an eV in an oxide, and by 1 to 4 eV where molecular ions or separate groups, such as NO₂⁻ or VO₄³⁻, hold them.", "The DFT code gives the quasiparticle levels, and our own scripts extrapolate them in plane waves and k-points and interpolate them onto a denser mesh of k-points.", "Coordinates of k are in the reciprocal axes of the conventional cell."], "caution": "Some of these results are doubtful; see the notes after them.", "structure": {"cell": {"a": 7.375, "b": 6.198, "c": 9.56}, "sites": [["Ca", "4h", 0, 0.0911, 0.1797], ["C", "4e", 0.3943, 0, 0], ["C", "4h", 0, 0.4335, 0.9307], ["O", "4h", 0, 0.2311, 0.9459], ["O", "4h", 0, 0.4667, 0.182], ["O", "8i", 0.1815, 0.0502, 0.3872]], "relaxed_in": "r²SCAN", "starting_structure": "a calculated one from the Materials Project"}, "values": {"band_gap_eV": 7.34, "gap_type": "indirect, but nearly direct", "valence_top_at": "Γ", "conduction_bottom_at": "near k = (0.35, 0.5, 0.01)", "least_direct_gap_eV": 7.4, "least_direct_gap_at": "Γ", "numerical_error_eV": 0.08, "quasiparticle_weight_at_valence_top": 0.81, "quasiparticle_weight_at_conduction_bottom": 0.83, "gap_between_the_same_states_in_r²SCAN_eV": 3.59, "gap_between_the_same_states_with_bare_exchange_eV": 13.7}, "ground_state": {"method": "r²SCAN", "program": "dft", "energy_above_hull_meV_per_atom": 70, "band_gap_eV": 3.59, "magnetic_order": "none"}, "notes_on_the_results": {"notes": ["Other k-points, in another valley or along a flat band, lie so near an edge in energy that whether the gap is direct is too close to tell. Taken at face value, the valence band is 0.04 eV lower at the zone-boundary point k = (0, 0, 0.5) than at Γ, and the conduction band is 0.05 eV higher at the zone-boundary point k = (0.5, 0.5, 0.5) than at a point near k = (0.35, 0.5, 0.01).", "On 16 k-points, with the screening and the empty bands cut off at 100 eV, G₀W₀'s gap is an unconverged 7.02 eV. Extrapolating the mesh, from 6 and 16 points, changes that by 0.00 eV. Extrapolating the basis, by runs with harder PAW files and cutoffs of up to 260 eV on a coarser mesh, and by a remainder that is fitted to higher cutoffs in small cells, changes it by +0.32 eV. An edge lies between the mesh's points, where the correction is interpolated. The numerical error is about ±0.08 eV, mostly from the basis.", "G₀W₀ more than doubles r²SCAN's gap, so it depends more than usual on that start. In our tests on 14 such crystals, a start from HSE06 gave 0.1 to 1.3 eV more, with a median of 0.45.", "The remaining notes are on the crystal's structure and ground state.", "The crystal's relaxation began in space group P2/m with 28 atoms in the primitive cell, and ended within 0.03 Å of the higher symmetry of space group Pmna.", "Learned potentials relaxed some other structures of this formula and put them higher, and DFT didn't calculate them, so one may still be lower."]}, "run_times": {"this_property": ["G₀W₀@r²SCAN quasiparticle energies with their ground state, 3 runs (28 atoms): from 30 s (2 k-points, 1,076 bands, 100 eV screening cutoff) to 59 s (6 k-points, 1,076 bands, 100 eV screening cutoff) on 4 vCPUs (AMD EPYC), summing to 2.4 min.", "G₀W₀@r²SCAN quasiparticle energies with their ground state, 2 runs (28 atoms): 33 s (2 k-points, 2,187 bands, 165 eV screening cutoff) and 48 s (16 k-points, 1,076 bands, 100 eV screening cutoff) on 16 vCPUs (AMD EPYC).", "G₀W₀@r²SCAN quasiparticle energies with their ground state (28 atoms, 2 k-points, 4,244 bands, 260 eV screening cutoff): 57 s on 60 vCPUs (Intel Xeon).", "r²SCAN single point with band energies (28 atoms, 24 k-points, bands at 4 k-points): 13 s on 4 vCPUs (AMD EPYC).", "Together these used 89 vCPU-minutes."]}}